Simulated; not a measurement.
{"formula": "CaSi2B2O8", "space_group": "Pnma", "property": "the electronic and static permittivities, Born charges and optical vibrations at Γ", "method": {"name": "the dielectric response, starting from the crystal as relaxed in revPBE", "program": "our DFT code", "run_in": "revPBE", "as_run": ["Our DFT code calculated the response to a field and the vibrations at Γ by perturbation theory in revPBE, for the relaxed crystal."], "by_quantity": ["birefringence: revPBE, of the electrons alone, at long wavelengths; in size", "refractive index: revPBE, of the electrons alone, at long wavelengths"], "in_general": "Perturbation theory gives the electronic permittivity and, except in most magnets, the Born charges. Where it can't take the ground state's functional, another stands in. Harmonic vibrations give the ions' part. Against measurements, r²SCAN's electronic permittivity was typically 5% off (HSE06's 2%), at worst 31% high or 66% low, and the top frequency 3%. Across 120 crystals, r²SCAN's static permittivity was typically 4% off below 20, and 21% above. Our DFT code gives the electrons' response and force constants. A repeat uses VASP. Our own scripts take slopes where runs give only forces or Berry phases, impose symmetry and sum rules, find the modes, and apply Gonze and Lee's formulas."}, "notes": ["Our DFT code calculated the response to a field and the vibrations at Γ by perturbation theory in revPBE, for the relaxed crystal."], "structure": {"cell": {"a": 8.23, "b": 7.862, "c": 8.923}, "sites": [["Ca", "4c", 0.1094, 0.25, 0.0762], ["Si", "8d", 0.0567, 0.0555, 0.6916], ["B", "8d", 0.2376, 0.0795, 0.417], ["O", "4c", 0.3108, 0.25, 0.4251], ["O", "4c", 0.4912, 0.25, 0.8335], ["O", "8d", 0.0975, 0.0765, 0.3129], ["O", "8d", 0.1304, 0.0403, 0.863], ["O", "8d", 0.193, 0.0034, 0.5655]], "relaxed_in": "revPBE", "starting_structure": "a measured one from the Crystallography Open Database"}, "values": {"electronic_permittivity": 2.79, "static_permittivity": 8.2, "refractive_index": 1.669, "birefringence": 0.007, "lowest_optical_vibration_at_Γ_in_cm⁻¹": 97, "highest_vibration_at_Γ_without_the_longitudinal_shift_in_cm⁻¹": 1116, "highest_vibration_at_Γ_with_the_longitudinal_shift_in_cm⁻¹": 1156}, "notes_on_the_results": {"notes": ["Electronic permittivity ε∞, with the ions held: 2.77 along a, 2.79 along b and 2.80 along c, with a mean of 2.79. Well below the gap and above the vibrations, the mean gives a refractive index of 1.669, and the birefringence is 0.007.", "Born charges in e, as means over directions, with their range over an element's sites: Ca +2.55, Si +3.22, B +2.54, O −1.77 to −1.71.", "Static permittivity, with the ions free and the cell held: 7.95 along a, 8.92 along b and 7.81 along c, with a mean of 8.23. Of the 5.44 that the ions add to the mean, 1.04 comes from the vibration at 155 cm⁻¹ (kinetic energy 75% Ca and 16% O), 0.74 from that at 174 cm⁻¹ (74% Ca and 20% O) and 0.52 from that at 183 cm⁻¹ (73% Ca and 22% O). The lowest vibration that adds 0.1 or more is at 97 cm⁻¹ (71% O and 15% Si), and adds 0.30. The polar vibrations' mean frequency, weighted by what each adds and taken over inverse squares, is 187 cm⁻¹.", "Optical vibrations at Γ, without the longitudinal shift, run from 97 to 1116 cm⁻¹, and number 153. The lowest one's kinetic energy is 71% O and 15% Si, and the highest one's 50% O and 41% B. With the field that a long polar wave brings, the highest frequency in any direction is 1156 cm⁻¹, and that vibration's kinetic energy is 59% O, 21% Si and 19% B."]}, "run_times": {"this_calculation": ["Our DFT code, revPBE DFPT Γ-point phonons, permittivity and Born charges with their ground state (52 atoms, 3×3×3 k-mesh, further k-points of its own for the field's response): 1.9 min on 16 vCPUs (AMD EPYC)."]}}